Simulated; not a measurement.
{"formula": "TaMn2Pt9", "space_group": "P4/mmm", "property": "magnetocrystalline anisotropy and orbital moments", "method": {"name": "r²SCAN with spin–orbit coupling, in the projected form, by second variation, summed by tetrahedra", "program": "dft", "known_error": "On 20 ferromagnetic metals in our tests, given their measured structures and orders, it had the measured easy direction for 16 and the anisotropy constant within a factor of two for 10, but another order can reverse its sign. r²SCAN has no unique form for spins that can tilt. On 60 random magnets with small cells, in the DFT code but with smearing, older PAW data and coarser k-meshes, the spin–orbit part in its multicollinear form, which we trust less, differed from the projected form's by a median of 21%, and had the other sign for 6. In the projected form, second variation came within 10% of self-consistent runs for 56 of the 58 of those that had both."}, "notes": ["With so heavy an element, second variation can be a third off a self-consistent result.", "The anisotropy is for 0 K, and includes the dipolar energy. We haven't tested the orbital moments against measurements.", "An element's sites are numbered as they come in the structure.", "The remaining notes are on the crystal's structure and ground state.", "r²SCAN can give a metal moments that are too large, or that the real one lacks, and can choose the wrong order."], "caution": "The crystal's structure or ground state is in some doubt; see the notes after the results.", "structure": {"cell": {"a": 3.936, "c": 11.784}, "sites": [["Ta", "1a", 0, 0, 0], ["Mn", "2g", 0, 0, 0.3386], ["Pt", "1c", 0.5, 0.5, 0], ["Pt", "2e", 0, 0.5, 0.5], ["Pt", "2h", 0.5, 0.5, 0.3326], ["Pt", "4i", 0, 0.5, 0.1648]], "relaxed_in": "r²SCAN", "starting_structure": "a calculated one from the Alexandria database"}, "values": {"anisotropy_constant_MJ_per_m3": -2.51, "anisotropy_energy_meV_per_magnetic_atom": -1.4, "easy_plane_at_right_angles_to": "c", "direction_is_clear_of_the_k_point_error": true, "field_that_turns_it_out_of_the_plane_T": 10.0, "spin_magnetisation_T": 0.63, "orbital_moments_μB": {"spins along c": {"Ta": -0.008, "Mn": 0.026, "Pt1": 0.012, "Pt2": 0.022, "Pt3": 0.026, "Pt4": 0.018}, "spins along a": {"Ta": -0.006, "Mn": 0.026, "Pt1": 0.014, "Pt2": 0.028, "Pt3": 0.019, "Pt4": 0.016}}}, "ground_state": {"method": "r²SCAN", "program": "dft", "energy_above_hull_meV_per_atom": 16, "magnetic_order": "ferromagnetic", "kind_of_order_is_decided_in_this_method": false}, "notes_on_the_results": {"notes": ["Spin–orbit coupling is added to the collinear state by second variation. In r²SCAN the spin moments within atomic spheres are Mn 4.16, Pt1 0.07, Pt2 0.26, Pt3 0.23, Pt4 0.13 μB.", "The spins lie in the plane at right angles to c. Along c they cost 1.43 meV per magnetic atom more, so K = −2.51 MJ/m³, to within about 0.24 from the k-points and how they are summed.", "In meV per magnetic atom, the energy along a less that along c is made of −1.12 from spin–orbit coupling in second variation with smearing, −0.27 from removing the smearing and −0.04 from the dipolar fields between the atoms (without a sample's shape). Half the change in each element's spin–orbit energy is Ta −0.11, Mn +0.09, Pt −0.98. That splits what two elements cause together equally between them, and would add up to the first part if second order were exact.", "Orbital moments are means over a site's atoms, projected on orthogonalised (Löwdin) atomic orbitals, in second variation, and positive where parallel to the atom's spin.", "As a magnet it has no easy axis, and so no magnetic hardness.", "The dipolar part is summed over the spin density of the run without spin–orbit coupling. It leaves out each atom's field on itself, taking an atom to be all the points that lie nearest to it.", "In its projected form, r²SCAN sees the spin density only along the direction that is being tested, so a tilt of the spins away from that direction has no exchange field.", "The finest k-mesh has 5,400 points. The directions' energies are summed on it by tetrahedra, which have no smearing but converge more slowly with the k-mesh. The density, the spin and orbital moments and the elements' shares have a Gaussian smearing of 0.1 eV. The PAW data and the cutoff, of 627 eV, are the defaults of the DFT code.", "The remaining notes are on the crystal's structure and ground state.", "The magnetic order is undecided, since the lowest states are too close to rank with confidence."]}, "run_times": {"this_property": ["r²SCAN single point (12 atoms, 200 k-points, spin-polarised): 73 s on 4 vCPUs (Intel Xeon).", "NumPy and SciPy, dipolar sum over the spin density: 9 s on 4 vCPUs (Intel Xeon).", "r²SCAN single point with force-theorem magnetic anisotropy, continued from the converged state, 2 runs (12 atoms, 200 k-points, spin-polarised): 5.5 min (1,600-point k-mesh for the non-self-consistent bands) and 13 min (5,400-point k-mesh for the non-self-consistent bands) on 4 vCPUs (Intel Xeon).", "Together these used 80 vCPU-minutes."]}}